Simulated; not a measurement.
{"formula": "Ga2TeS2", "space_group": "Cc", "property": "self-trapping of a carrier as a small polaron", "of": {"carrier": "hole"}, "method": {"name": "r²SCAN+rVV10 supercell at one k-point, searched from several distortions in PBEsol, with the carrier's self-interaction avoided by taking its energy from an orbital of the distorted, neutral cell and its forces from a run with a twentieth of it", "program": "VASP 6.6.1, with our DFT code for the permittivities", "known_error": "In 34 cases in oxides and halides, of which only three were free holes, it agreed with measurement on whether a carrier traps itself."}, "notes": ["A starting distortion around a single atom was calculated for S and Te, and for no other element.", "Only a few of the crystal's bonds and sites were distorted, so a trap elsewhere isn't ruled out.", "The values leave out spin–orbit coupling.", "The remaining notes are on the crystal's structure and ground state.", "The gap in r²SCAN+rVV10 is typically 20 to 30% too narrow, by our tests.", "With spin–orbit coupling a gap in r²SCAN+rVV10 is usually too narrow, so it needn't be nearer the real one than the gap without."], "caution": "The crystal's structure or ground state is in some doubt; see the notes after the results.", "structure": {"cell": {"a": 11.956, "b": 6.483, "c": 7.385, "beta": 119.77}, "sites": [["Ga", "4a", 0, 0.0707, 0], ["Ga", "4a", 0.1481, 0.4065, 0.4809], ["Te", "4a", 0.3529, 0.3598, 0.0979], ["S", "4a", 0.0313, 0.4126, 0.1149], ["S", "4a", 0.1877, 0.0886, 0.6061]], "relaxed_in": "r²SCAN+rVV10", "starting_structure": "a calculated one from the Open Quantum Materials Database"}, "values": {"trapping_energy_eV": 0.0}, "ground_state": {"method": "r²SCAN+rVV10", "program": "our DFT code", "energy_above_hull_meV_per_atom": 58, "magnetic_order": "none"}, "notes_on_the_results": {"notes": ["The supercell has 50 atoms, and its images lie 10.5 Å apart. In that cell, at one mean-value k-point, away from Γ, VASP relaxed five starting distortions with PBEsol, in which none bound the hole, and then the likeliest of them with r²SCAN+rVV10. In r²SCAN+rVV10, at that k-point, the undistorted cell's highest filled orbital is 56% on S, 34% on Te and 10% on Ga, counting only what lies within spheres about the atoms.", "No self-trapped hole was found. From the likeliest starting structure it spread too far to count as localised in both functionals, even when the forces that it exerts on the atoms were artificially increased. So the trapping energy is given as 0. A large polaron, wider than the cell, isn't ruled out.", "The remaining notes are on the crystal's structure and ground state.", "The crystal lies 58 meV per atom above another structure of this formula, one from the Materials Project in space group I4_1md."]}, "run_times": {"this_property": ["Our DFT code, r²SCAN single point, 2 runs (10 atoms): 8 s (36 k-points) and 23 s (180 k-points) on 4 vCPUs (AMD EPYC).", "Our DFT code, r²SCAN single point with band energies (10 atoms, 36 k-points, bands at 90 k-points): 10 s on 16 vCPUs (AMD EPYC).", "Our DFT code, r²SCAN single point with band energies, 2 runs (10 atoms, 36 k-points): 8 s (bands at 5 k-points) and 11 s (bands at 17 k-points) on 4 vCPUs (AMD EPYC).", "Our DFT code, r²SCAN DFPT Γ-point phonons, permittivity and Born charges with their ground state (10 atoms, 60 k-points, further k-points of its own for the field's response): 44 s on 16 vCPUs (AMD EPYC).", "pydefect, finite-size charge corrections, 2 runs: 3 to 4 s each on 4 vCPUs (AMD EPYC)."]}}